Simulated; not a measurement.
{"material": "amorphous Zr₄₈Al₃₁Hf₂₁ oxynitride with 29% N", "nominal_atomic_percent": {"Al": 11.87, "Hf": 8.04, "N": 17.89, "O": 43.81, "Zr": 18.38}, "how_its_cells_were_made": "The learned potential PET-MAD-S 1.6 cooled 6 melts of about 100 atoms (starting temperature 3500 to 4300 K) at 78 to 94 K/ps, with its pressure corrected to DFT's, to 45% of their starting temperature, and then to 300 K in a few ps. VASP, in r²SCAN+rVV10 without spin, then relaxed each glass's atoms and volume at 0 K. Springs kept the hot anions from pairing. So fast a quench leaves more disorder than a real glass has, and the composition may really crystallise or unmix.", "cell": "Number 4 of 6. One cell's values scatter about the glass's.", "atoms_in_the_cell": {"Al": 12, "Hf": 8, "N": 18, "O": 43, "Zr": 18}, "structure": {"method": "A learned potential's quench, last relaxed in r²SCAN+rVV10 by our DFT code.", "cubic_cell_side_angstrom": 10.593, "positions_angstrom": {"Al": [[1.8, 0.81, 6.35], [3.21, 3.4, 1.17], [9.15, 5.4, 4.25], [7.57, 7.95, 5.01], [7.04, 6.11, 2.39], [0.99, 4.16, 6.26], [10.54, 1.01, 8.3], [7.78, 0.33, 3.29], [8.48, 3.13, 2.47], [0.79, 6.25, 1.38], [5.29, 1.15, 2.55], [1.47, 6.32, 4.17]], "Hf": [[2.7, 6.32, 8.67], [3.2, 0.71, 0.21], [3.04, 2.88, 4.32], [8.25, 5.93, 10.3], [10.18, 9.36, 5.09], [8.88, 1.02, 0.03], [9.16, 1.81, 5.59], [0.87, 8.79, 9.89]], "N": [[6.11, 9.98, 7.3], [9.95, 2.35, 1.45], [6.99, 4.48, 9.4], [5.08, 2.24, 6.99], [7.6, 7.44, 1.19], [7.05, 1.97, 2.33], [6.49, 5.07, 6.5], [8.45, 9.17, 3.98], [10.45, 0.37, 6.49], [0.8, 7.66, 5.44], [7.59, 6.33, 4.1], [4.66, 4.14, 4.39], [0.53, 9.51, 3.26], [4.12, 8.22, 1.3], [8.71, 8.2, 6.5], [7.72, 4.62, 1.53], [4.62, 1.47, 4.28], [3.33, 10.17, 6.68]], "O": [[10.38, 6.17, 3.12], [1.46, 4.57, 4.61], [1.61, 10.55, 1.22], [3.47, 9.22, 4.28], [8.42, 0.26, 8.64], [2.4, 2.63, 10.31], [7.05, 7.13, 8.9], [10.17, 3.18, 6.64], [9.61, 5.5, 5.96], [4.6, 2.14, 1.13], [2.34, 2.47, 2.44], [10.16, 5.3, 0.41], [2.12, 6.93, 2.57], [4.4, 6.57, 9.82], [4.06, 10.56, 1.83], [2.81, 9.61, 9.71], [8.56, 10.21, 1.44], [5.3, 6.28, 2.68], [0.18, 7.97, 1.0], [5.82, 8.22, 5.17], [9.46, 1.01, 3.77], [1.63, 1.22, 4.59], [1.94, 4.72, 1.23], [10.58, 0.01, 9.8], [7.25, 1.0, 4.99], [3.79, 4.55, 8.35], [1.71, 1.3, 8.11], [2.34, 2.86, 6.32], [3.27, 6.56, 4.96], [1.88, 6.79, 10.41], [7.72, 2.46, 6.96], [9.98, 2.45, 9.3], [8.84, 3.61, 4.17], [6.18, 10.14, 2.93], [7.1, 1.82, 10.11], [1.51, 7.96, 8.03], [9.69, 8.16, 9.03], [1.31, 5.35, 7.51], [5.99, 9.55, 9.93], [4.03, 7.48, 7.51], [4.46, 1.02, 9.15], [4.59, 4.48, 0.82], [9.35, 5.6, 8.55]], "Zr": [[6.32, 3.36, 0.64], [8.34, 4.4, 7.31], [0.68, 0.97, 2.79], [2.63, 9.08, 2.52], [5.11, 10.26, 5.32], [3.42, 2.58, 8.09], [9.23, 8.44, 2.24], [6.45, 1.22, 8.22], [10.31, 7.01, 7.29], [7.83, 8.89, 8.21], [0.4, 3.48, 0.14], [5.94, 8.92, 1.23], [4.43, 9.38, 8.43], [6.01, 2.84, 5.32], [5.31, 6.02, 4.77], [5.69, 5.64, 8.39], [3.73, 6.3, 1.19], [2.73, 8.21, 5.98]]}}, "density": {"method": "The volume that VASP's r²SCAN+rVV10 gave after the learned potential's quench.", "known_error": "It was 4% from the measured density (root mean square) in 45 oxide glasses and dense films.", "g_per_cm3": 6.05}, "thermal_conductivity": {"method": "Calculated by the harmonic theory of Allen and Feldman, in r²SCAN+rVV10 without spin, by our plane-wave PAW DFT code. That relaxed the cell's atoms again at its volume, to 0.003 eV/Å, and found its force constants by perturbation theory, at 500 eV and Γ. They were interpolated to 4×4×4 wavevectors, with the long-ranged forces of the Born charges. A mode's diffusivity sums its couplings to the others by the heat flux, and we gave that sum's delta function a Gaussian's standard deviation of 1.3 meV, which is four spacings of the lower half of the modes. The modes have Bose–Einstein statistics, and the structure is frozen at every temperature. Anharmonicity, the long free paths of sound waves, any electrons' heat and a film's interfaces are left out.", "known_error": "It usually reads low, and it failed its check on films. For about 55 bulk oxide glasses at room temperature, it gave a median 0.8 of the measured value, and 0.65 to 1.1 for eight in ten. About a quarter of those were measured as diffusivities, which we multiplied by our own heat capacities. For 19 oxide and nitride films the median was 0.8 too, but that range was 0.5 to 1.6, and it predicted the changes between one laboratory's films no better than assuming none. In–Zn and In–Ga–Zn oxides read 0.45 to 0.75, and no oxide of Hf or Zr could be checked. Other temperatures are nearly unchecked, and the cold values can be much lower still, as Si₃N₄'s was at 100 K.", "cautions": ["Some of these results are doubtful; see the notes after them."], "at_300_k_w_per_m_k": 0.997, "along_x_y_and_z_at_300_k_w_per_m_k": [1.02, 1.01, 0.957], "by_temperature_w_per_m_k": {"100 K": 0.454, "150 K": 0.652, "200 K": 0.804, "250 K": 0.916, "300 K": 0.997, "400 K": 1.1, "500 K": 1.16, "600 K": 1.19}, "notes_on_the_results": {"cautions": ["In this cell, some interpolated modes away from Γ are imaginary, and are left out."]}}, "dielectric_response": {"method": "Perturbation theory in r²SCAN+rVV10 by our DFT code, on a shifted 2×2×2 mesh, with the ions' part from the harmonic modes at Γ. One soft mode can dominate that part in a cell.", "known_error": "These weren't themselves checked against measurements. In 356 oxide cells both constants were a median 2% above those of a method in VASP, whose static constant erred by about 25% against measured oxides. That one was 1.6 to 1.8 times too high for five of nine films with much La or Zr, and only 0.4 to 0.6 of the four highest measured constants, those of Nb₂O₅, SrTa₂O₆, LaLuO₃ and a bismuth borate.", "electronic_dielectric_constant": 5.1, "static_dielectric_constant": 23.8, "mean_born_charges_e": {"Al": 2.97, "Hf": 4.86, "N": -3.05, "O": -2.51, "Zr": 4.91}}, "run_times": ["r²SCAN+rVV10 relaxation, perturbation theory with a field and Allen–Feldman sums in our DFT code (99 atoms): 586 s on 16 vCPUs (AMD EPYC)."]}